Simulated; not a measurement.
{"formula": "La3AgSiSe7", "space_group": "P6_3", "property": "point defect", "of": {"defect": "Se vacancy", "site": ["Se", "6c", 0.1125, 0.5884, 0.7249]}, "method": {"name": "r²SCAN supercell at one k-point, searched from several starting structures in PBEsol, corrected for its size, and set against HSE06's band edges", "program": "VASP 6.6.1, with our DFT code for the band edges and the permittivity, and pydefect 0.10.1 for the correction", "known_error": "Seven anion vacancies' levels were 0.6 eV from measured ones on average; formation energies were 0.5 eV off for Schottky and Frenkel pairs, nearly all in halides, and a like calculation of neutral oxygen vacancies was 0.8 eV off."}, "notes": ["Only the nearest neighbours are listed, so longer bonds may be left out.", "The remaining notes are on the crystal's structure and ground state.", "r²SCAN puts Cu's and Ag's filled d levels too high, so such a compound's gap is typically 0.6 to 1.1 eV too narrow, and can close."], "caution": "Some of these results are doubtful; see the notes after them.", "values": {"host_band_gap_eV": 2.36, "stable_charges": [2, 0], "further_charges_may_be_stable": true, "transition_levels": [{"charges": "+2/0", "above_valence_band_eV": 1.11, "below_conduction_band_eV": 1.25}], "formation_energy_with_fermi_level_at_valence_band_top_eV": {"+2": -0.61, "+1": 0.76, "0": 1.6}, "formation_energy_with_fermi_level_in_mid_gap_eV": 1.6, "growth_for_these_energies": {"favours_the_defect": "most", "chemical_potentials_from_elements_at_0_K_eV": {"Se": -1.01}, "in_equilibrium_with": ["elemental Ag", "elemental Si", "solid La₂Se₃ (structure by analogy)"]}, "opposite_growth": {"chemical_potentials_from_elements_at_0_K_eV": {"Se": 0.0}, "in_equilibrium_with": ["elemental Se"], "adds_to_formation_energy_eV": 1.01}, "capture_of_a_carrier": {"charge_before": 1, "captures": "hole", "zero_phonon_line_eV": 1.37, "relaxation_energy_eV": 1.3, "mean_phonon_energy_meV": 14, "huang_rhys_factor": 90.7, "classical_barrier_to_nonradiative_capture_eV": 0.0, "emission_peak_if_radiative_eV": null, "emission_width_at_300_K_eV": null}}, "structure": {"cell": {"a": 10.9, "c": 6.103}, "sites": [["Ag", "2a", 0, 0, 0], ["La", "6c", 0.1247, 0.3578, 0.4606], ["Si", "2b", "1/3", "2/3", 0.8696], ["Se", "2b", "1/3", "2/3", 0.2381], ["Se", "6c", 0.0916, 0.266, 0.9745], ["Se", "6c", 0.1125, 0.5884, 0.7249]], "relaxed_in": "r²SCAN", "starting_structure": "a measured one from the Crystallography Open Database"}, "ground_state": {"method": "r²SCAN", "program": "our DFT code", "energy_above_hull_meV_per_atom": 0, "magnetic_order": "none"}, "notes_on_the_results": {"notes": ["Charges from +2 to 0 were calculated, in a supercell of 48 atoms whose images lie 10.9 Å apart. There, at one mean-value k-point, away from Γ, VASP relaxed eight defect structures with PBEsol, and then, with r²SCAN, the best at each charge that the defect held. A relaxation stops, often at its first step in the second functional, once it is predicted to gain under 4 meV more in the first or 8 meV in the second, and that gain is counted. One that runs out of steps may have up to 50 meV left. The size correction (after Kumagai and Oba) uses a static permittivity of 15.5 to 16.1 by axis. Of three sites it is on the one that is lowest at a charge of +2, by 0.61 and 0.65 eV in PBEsol. Its other charges were started only there, and on another site its levels may differ.", "Aligned by the mean electrostatic potential, HSE06's valence-band top lies 0.27 eV below r²SCAN's, and its conduction-band bottom 0.13 eV above r²SCAN's, whose gap is 1.96 eV with the supercell's settings. Unless it is said below, a deep level stays put while those edges move, so its depth changes by that edge's shift.", "The level (+2/0) takes more than one electron at once (negative U), and there the charge +1 lies 0.26 eV higher.", "At a charge of +2, one Si atom nearby moves 1.2 Å away from the site, and then has 4 Se at 2.22 to 2.43 Å. At a charge of 0, its nearest Si (at first 2.29 Å away) moves about 0.3 Å inwards.", "At a charge of +1 the defect can capture a hole from the valence-band top, which frees 1.37 eV. The atoms then move, by 7.5 amu^½ Å in mass-weighted distance, and give 1.30 eV to phonons, so the emission peaks at 0.07 eV. Of that relaxation, 0.15 eV is the correction for the cell's size, mostly for the ions' polarisation beyond it. The motion and its forces are only those within the cell. By the forces that set off that motion, the phonons' mean energy is 14 meV, and so the Huang–Rhys factor is 91. That makes the band 0.32 eV wide at half its height in the cold, and 0.62 eV at 300 K. The two states' parabolas cross 0.00 eV up, which is the classical barrier to capture without light. Any error in HSE06's gap passes into these energies. This capture is at the level (+2/+1), 1.37 eV above the valence-band top and 0.99 eV below the conduction-band bottom. That isn't among the levels above, since the state at a charge of +1 misses being stable by 0.26 eV where it comes nearest. In that state, with one unpaired electron and 39% of the atoms' spin on one Si, its nearest Si (at first 2.29 Å away) moves about 0.05 Å outwards. Stiff modes rule the phonons' mean energy, so the Huang–Rhys factor is a lower bound. By these energies so much of what the capture frees goes to phonons that it would hardly give light, so its peak and width are only for information. In our tests in GaN, this method's emission peaks were 0.15 to 0.9 eV too low.", "Much of the conduction-band bottom lies on La, whose 4f levels r²SCAN misplaces, so the defect's levels are less sure than usual. No run was made at a negative charge, since the search stops where PBEsol shows no level of the defect's own for more electrons, so such a state isn't ruled out.", "With the Fermi level less than 0.30 eV above the valence-band top its energy is below zero, so it would form until it had pushed the Fermi level back.", "The remaining notes are on the crystal's structure and ground state.", "Its volume ends 8% larger than in the measured structure from which it began, which is beyond the usual error."]}, "run_times": {"this_property": ["Our DFT code, r²SCAN single point (24 atoms, 36 k-points): 45 s on 4 vCPUs (Intel Xeon).", "Our DFT code, HSE06 single point with band energies (24 atoms, 36 k-points, bands at 2 k-points): 6.8 min on 32 vCPUs (Intel Xeon).", "Our DFT code, r²SCAN single point with band energies (24 atoms, 45 k-points, bands at 4 k-points): 52 s on 4 vCPUs (Intel Xeon).", "Our DFT code, r²SCAN DFPT Γ-point phonons, permittivity and Born charges with their ground state (24 atoms, 45 k-points, further k-points of its own for the field's response): 3.1 min on 16 vCPUs (AMD EPYC).", "pydefect, finite-size charge corrections, 10 runs: 2 to 3 s each on 4 vCPUs (AMD EPYC), summing to 26 s.", "Its runs, timed or not, include those on the perfect crystal, and any on an element, but not those behind its hull of competing phases."]}}